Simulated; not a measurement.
{"formula": "Ca2SnSe4", "space_group": "Pbam", "property": "effective masses", "method": {"name": "r²SCAN+rVV10 without spin–orbit coupling or phonons, as the bare bands' conductivity masses, averaged over each edge's carriers at 300 K", "program": "The DFT code and BoltzTraP2 26.3.1"}, "notes": ["A carrier's mass is the harmonic mean over directions.", "The distance to the next band is the least at one k-point, among the states within 0.1 eV of the edge.", "Spin–orbit coupling on its heavy atoms can change the masses markedly.", "Coordinates of k are in the reciprocal axes of the conventional cell."], "caution": "Some of these results are doubtful; see the notes after them.", "values": {"electron_mass_mₑ": 0.29, "electron_masses_by_direction_mₑ": {"along b": 0.22, "along a": 0.34, "along c": 0.37}, "electron_density_of_states_mass_mₑ": 0.3, "effective_density_of_conduction_states_at_300_K_per_cm3": 4e+18, "conduction_bottom_at": "zone-boundary point k = (0, 0, 0.5)", "distance_to_the_next_conduction_band_eV": 1.71, "hole_mass_mₑ": 1.0, "hole_masses_by_direction_mₑ": {"along b": 0.64, "along c": 0.92, "along a": 2.7}, "hole_density_of_states_mass_mₑ": 3.6, "effective_density_of_valence_states_at_300_K_per_cm3": 1.7e+20, "valence_top_at": "Γ", "distance_to_the_next_valence_band_eV": 0.0}, "structure": {"cell": {"a": 7.417, "b": 11.839, "c": 4.124}, "sites": [["Ca", "4g", 0.0972, 0.3149, 0], ["Sn", "2b", 0, 0, 0.5], ["Se", "4g", 0.2383, 0.0517, 0], ["Se", "4h", 0.1245, 0.7928, 0.5]], "relaxed_in": "r²SCAN+rVV10", "starting_structure": "a calculated one from the Alexandria database"}, "ground_state": {"method": "r²SCAN+rVV10", "program": "dft", "energy_above_hull_meV_per_atom": 49, "magnetic_order": "none"}, "notes_on_the_results": {"notes": ["HSE06 puts the valence top near k = (0, 0.47, 0.22), so the holes' masses may differ from these.", "The gap of these bands, 0.39 eV, is well under HSE06's with spin–orbit coupling, 0.78, so a light band's mass is probably too light.", "The remaining notes are on the crystal's structure and ground state.", "Another structure of this formula, one built by analogy with a form of Ca₂SiSe₄, in space group Pnma, lies 12 meV per atom below the crystal.", "In r²SCAN+rVV10, a gap as narrow as this crystal's is often half the real one, or less."], "on_the_method": {"known_error": "These bands' gap is far from HSE06's, which our tests don't cover, and a light band's mass can then be off by a factor of two or more."}}, "run_times": {"this_property": ["r²SCAN+rVV10 single point with band energies, 6 runs (14 atoms, 60 k-points): from 8 s (bands at 36 k-points) to 51 s (bands at 320 k-points) on 16 vCPUs, summing to 2.8 min.", "r²SCAN+rVV10 single point with band energies (14 atoms, 60 k-points, bands at 1 k-point): 25 s on 4 vCPUs (Intel Xeon).", "BoltzTraP2, band interpolation and Boltzmann transport (14 atoms, 7 bands, 718 irreducible k-points): 21 s on 4 vCPUs (AMD EPYC).", "Together these used 48 vCPU-minutes."]}}